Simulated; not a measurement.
{"formula": "Ba2Ag2AsP", "space_group": "P-6m2", "property": "band gap under pressure", "method": {"name": "r²SCAN+rVV10, from cells of slightly less and more volume with the shape and atoms relaxed, at 0 K", "program": "dft", "known_error": "In our tests of r²SCAN on nine mostly stiff crystals without moments, the gap's dE/d ln V was on average 1.0 eV from the measured one and its dE/dP 7 meV per GPa, though a soft crystal's error per GPa can be many times that."}, "caution": "Some of these results are doubtful; see the notes after them.", "structure": {"cell": {"a": 4.548, "c": 8.881}, "sites": [["Ba", "2g", 0, 0, 0.2468], ["Ag", "1c", "1/3", "2/3", 0], ["Ag", "1f", "2/3", "1/3", 0.5], ["As", "1d", "1/3", "2/3", 0.5], ["P", "1e", "2/3", "1/3", 0]], "relaxed_in": "r²SCAN+rVV10", "starting_structure": "a calculated one from the Open Quantum Materials Database"}, "values": {"gap_slope_with_pressure_meV_per_GPa": 3.8, "gap_slope_with_log_volume_eV": -0.2, "least_direct_gap_slope_with_log_volume_eV": -3.73, "hydrostatic_bulk_modulus_GPa": 54.4}, "ground_state": {"method": "r²SCAN+rVV10", "program": "dft", "energy_above_hull_meV_per_atom": 4, "band_gap_eV": 0.45, "magnetic_order": "none"}, "notes_on_the_results": {"notes": ["With 2% less and more volume (steps of 0.02 in ln V), and the shape and atoms relaxed, the pressure changes by +1.14 and −1.04 GPa, which is a bulk modulus of 54.4 GPa. Each 1% of volume changes a by 0.25% and c by 0.50%.", "The r²SCAN+rVV10 gap changes by +4 meV when squeezed and by −4 meV when stretched, so dE/d ln V is −0.20 eV and dE/dP is 3.8 meV per GPa.", "The least direct gap changes by +74 meV when squeezed and by −76 meV when stretched, so its dE/d ln V is −3.73 eV and its dE/dP is 68.6 meV per GPa.", "A slope of under 1 eV in the volume is within the method's error, so even its sign is unsure.", "The remaining notes are on the crystal's structure and ground state.", "In r²SCAN+rVV10, a gap as narrow as this crystal's is often half the real one, or less."]}, "run_times": {"this_property": ["r²SCAN+rVV10 relaxation in a fixed cell, 5 runs (6 atoms, 320 k-points): from 13 s (1 step) to 23 s (2 steps) on 4 vCPUs (AMD EPYC), summing to 84 s.", "r²SCAN+rVV10 single point with band energies, 3 runs (6 atoms, 196 k-points, bands at 39 k-points): 14 s each on 4 vCPUs (AMD EPYC), summing to 42 s.", "Together these used 8.4 vCPU-minutes."]}}